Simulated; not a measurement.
{"formula": "V4O3F9", "space_group": "P1", "property": "effective masses", "method": {"name": "r²SCAN+U without spin–orbit coupling or phonons, as the bare bands' conductivity masses, averaged over each edge's carriers at 300 K", "program": "The DFT code and BoltzTraP2 26.3.1"}, "notes": ["A carrier's mass is the harmonic mean over directions.", "The distance to the next band is the least at one k-point, among the states within 0.1 eV of the edge.", "A density-of-states mass is that of one band with both spins which would hold as many carriers.", "The moments are held in their order, which a real crystal may have lost at 300 K. Another order, even of nearly the same energy, can halve or double a heavy mass.", "Values are capped at 50 mₑ. A heavier mass is only rough, and the interpolation's noise can make it far too light.", "These masses can depend strongly on the U, and with the same U two codes differed by a quarter in one of our tests. Real carriers in such a crystal may hop as small polarons, which are left out.", "Coordinates of k are in the reciprocal axes of the conventional cell.", "The remaining notes are on the crystal's structure and ground state.", "In our tests on five chlorides and bromides, the gap in r²SCAN with a U was up to 1.5 eV too narrow. We have tested no fluoride, whose gap may be several eV too narrow.", "r²SCAN+U can choose the wrong magnetic order, or give one to a crystal that really has none."], "caution": "Some of these results are doubtful; see the notes after them.", "values": {"electron_mass_mₑ": 6.8, "electron_masses_by_direction_mₑ": {"along b": 2.3, "at 6° from the normal to the bc plane": "over 50", "normal to the ab plane": "over 50"}, "electron_density_of_states_mass_mₑ": 5.5, "effective_density_of_conduction_states_at_300_K_per_cm3": 3.3e+20, "conduction_bottom_at": "zone-boundary point k = (0, 0, 0.5)", "distance_to_the_next_conduction_band_of_its_spin_eV": 0.3, "distance_to_the_conduction_bottom_of_the_other_spin_eV": 0.54, "hole_mass_mₑ": 4.7, "hole_masses_by_direction_mₑ": {"at 15° from b": 2.8, "at 16° from the normal to the bc plane": 3.6, "normal to the ab plane": "over 50"}, "hole_density_of_states_mass_mₑ": 7.1, "effective_density_of_valence_states_at_300_K_per_cm3": 4.8e+20, "valence_top_at": "zone-boundary point k = (0, 0.5, 0.5)", "distance_to_the_next_valence_band_of_its_spin_eV": 0.03, "distance_to_the_valence_top_of_the_other_spin_eV": 0.03}, "structure": {"cell": {"a": 5.109, "b": 5.293, "c": 17.14, "alpha": 82.79, "beta": 81.73, "gamma": 61.14}, "sites": [["V", "1a", 0, 0, 0], ["V", "1a", 0.0561, 0.1192, 0.6211], ["V", "1a", 0.2289, 0.2248, 0.2441], ["V", "1a", 0.3612, 0.4039, 0.8715], ["V", "1a", 0.4816, 0.4847, 0.4975], ["V", "1a", 0.5768, 0.65, 0.1233], ["V", "1a", 0.7119, 0.7606, 0.747], ["V", "1a", 0.8253, 0.8822, 0.3633], ["O", "1a", 0.3188, 0.9503, 0.1896], ["O", "1a", 0.3208, 0.8168, 0.039], ["O", "1a", 0.5285, 0.5905, 0.831], ["O", "1a", 0.6031, 0.0396, 0.2919], ["O", "1a", 0.7999, 0.3067, 0.5389], ["O", "1a", 0.8962, 0.9283, 0.6647], ["F", "1a", 0.0465, 0.7022, 0.9357], ["F", "1a", 0.0552, 0.0909, 0.3365], ["F", "1a", 0.0875, 0.7046, 0.4514], ["F", "1a", 0.0919, 0.5303, 0.7881], ["F", "1a", 0.1262, 0.1836, 0.9113], ["F", "1a", 0.1331, 0.5588, 0.3071], ["F", "1a", 0.2609, 0.359, 0.5789], ["F", "1a", 0.3388, 0.9892, 0.7033], ["F", "1a", 0.3529, 0.8356, 0.5517], ["F", "1a", 0.3721, 0.4277, 0.1612], ["F", "1a", 0.5526, 0.1695, 0.4369], ["F", "1a", 0.5837, 0.2229, 0.9616], ["F", "1a", 0.6256, 0.0591, 0.8146], ["F", "1a", 0.6377, 0.6434, 0.4062], ["F", "1a", 0.7975, 0.4556, 0.6831], ["F", "1a", 0.7922, 0.8583, 0.0852], ["F", "1a", 0.8308, 0.467, 0.2128], ["F", "1a", 0.8658, 0.337, 0.0606]], "relaxed_in": "r²SCAN+U (U = 1 eV on V)", "starting_structure": "a calculated one from the Materials Project"}, "ground_state": {"method": "r²SCAN+U", "program": "dft", "energy_above_hull_meV_per_atom": 3, "magnetic_order": "ferrimagnetic", "kind_of_order_is_decided_in_this_method": false}, "notes_on_the_results": {"notes": ["Electrons, whose edge lies at the zone-boundary point k = (0, 0, 0.5): 2.30 mₑ along b, 150 at 6° from the normal to the bc plane and over 100000 normal to the ab plane, with a harmonic mean of 6.80. Their density-of-states mass, that of one band with both spins which would hold as many carriers as all their valleys do, is 5.53 mₑ. At the edge's own wavevector, the next band of its spin lies 0.40 eV higher. Among the states within 0.1 eV of the edge, that vertical distance falls to about 0.30 eV. The other spin's edge lies about 0.54 eV higher.", "Holes, whose edge lies at the zone-boundary point k = (0, 0.5, 0.5): 2.78 mₑ at 15° from b, 3.65 at 16° from the normal to the bc plane and over 30000 normal to the ab plane, with a harmonic mean of 4.73. Their density-of-states mass, that of one band with both spins which would hold as many carriers as all their valleys do, is 7.12 mₑ. At the edge's own wavevector, the next band of its spin lies 0.24 eV lower. Among the states within 0.1 eV of the edge, that vertical distance falls to about 0.03 eV. The other spin's edge lies about 0.03 eV lower.", "HSE06 puts the valence top at zone-boundary point k = (0, 0.5, 0), so the holes' masses may differ from these.", "The gap of these bands, 0.92 eV, is well under HSE06's, 2.30, but HSE06 can overstate the gaps of such compounds, so either may be the nearer.", "The remaining notes are on the crystal's structure and ground state.", "The magnetic order is undecided, since the lowest states are too close to rank with confidence. Its opposed V moments are equal, as in an antiferromagnet, and it counts as ferrimagnetic only because no symmetry relates their sites."], "on_the_method": {"known_error": "We have no test on magnets or on bands as narrow as its electrons' and holes', whose masses depend strongly on the functional and the U, and whose real carriers often hop as small polarons."}}, "run_times": {"this_property": ["r²SCAN+U single point with band energies, 6 runs (32 atoms, 112 k-points, spin-polarised): from 1.7 min (bands at 1 k-point) to 4.6 min (bands at 320 k-points) on 16 vCPUs, summing to 20 min.", "BoltzTraP2, band interpolation and Boltzmann transport (32 atoms, 11 bands, 596 irreducible k-points): 7 s on 4 vCPUs (Intel Xeon).", "Together these used 5.5 vCPU-hours."]}}